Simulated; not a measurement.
{"formula": "TbFeO3", "space_group": "Pnma", "property": "the electronic and static permittivities, Born charges and optical vibrations at Γ", "method": {"name": "the dielectric response, starting from the crystal as relaxed in r²SCAN+D3", "program": "our DFT code", "run_in": "r²SCAN+D3, with HSE06's ε∞", "as_run": ["Our DFT code calculated the vibrations at Γ and the Born charges in r²SCAN+D3, from the forces and the Berry phases with atoms moved, for the relaxed crystal, in its magnetic order. Perturbation theory here doesn't take that functional with spin, so the electronic permittivity is HSE06's, on the same structure. In our tests HSE06's electronic permittivity was 5% below the measured one in MnO, and 7 to 25% below PBEsol+U's in four oxides."], "by_quantity": ["birefringence: HSE06, on the structure from r²SCAN+D3, of the electrons alone, at long wavelengths; in size", "electronic permittivity: HSE06, on the structure from r²SCAN+D3", "refractive index: HSE06, on the structure from r²SCAN+D3, of the electrons alone, at long wavelengths"], "in_general": "Perturbation theory gives the electronic permittivity and, except in most magnets, the Born charges. Where it can't take the ground state's functional, another stands in. Harmonic vibrations give the ions' part. Against measurements, r²SCAN's electronic permittivity was typically 5% off (HSE06's 2%), at worst 31% high or 66% low, and the top frequency 3%. Across 120 crystals, r²SCAN's static permittivity was typically 4% off below 20, and 21% above. Our DFT code gives the electrons' response and force constants. A repeat uses VASP. Our own scripts take slopes where runs give only forces or Berry phases, impose symmetry and sum rules, find the modes, and apply Gonze and Lee's formulas.", "caveats": ["Our PAW files hold the 4f electrons of Tb in the core, as those of a trivalent ion, so its 4f moments and levels are left out unless a method treats that shell by name."]}, "notes": ["Our DFT code calculated the vibrations at Γ and the Born charges in r²SCAN+D3, from the forces and the Berry phases with atoms moved, for the relaxed crystal, in its magnetic order. Perturbation theory here doesn't take that functional with spin, so the electronic permittivity is HSE06's, on the same structure. In our tests HSE06's electronic permittivity was 5% below the measured one in MnO, and 7 to 25% below PBEsol+U's in four oxides."], "values": {"electronic_permittivity": "5.01 (in HSE06, on the structure from r²SCAN+D3)", "static_permittivity": 27.3, "refractive_index": "2.239 (in HSE06, on the structure from r²SCAN+D3)", "birefringence": "0.047 (in HSE06, on the structure from r²SCAN+D3)", "lowest_optical_vibration_at_Γ_in_cm⁻¹": "82 (in r²SCAN+D3)", "highest_vibration_at_Γ_without_the_longitudinal_shift_in_cm⁻¹": "637 (in r²SCAN+D3)", "highest_vibration_at_Γ_with_the_longitudinal_shift_in_cm⁻¹": 684}, "structure": {"cell": {"a": 5.598, "b": 7.586, "c": 5.266}, "sites": [["Tb", "4c", 0.0697, 0.25, 0.4811], ["Fe", "4a", 0, 0, 0], ["O", "4c", 0.4638, 0.25, 0.6081], ["O", "8d", 0.1961, 0.5555, 0.6935]], "relaxed_in": "r²SCAN+D3", "starting_structure": "a measured one from the Crystallography Open Database"}, "notes_on_the_results": {"notes": ["Electronic permittivity ε∞, with the ions held: 5.12 along a, 4.91 along b and 5.01 along c, with a mean of 5.01. Well below the gap and above the vibrations, the mean gives a refractive index of 2.239, and the birefringence is 0.047.", "Born charges in e, as means over directions: Tb +3.89, Fe +4.32, O1 −2.75 (principal values −3.44, −2.81 and −2.00), O2 −2.73 (principal values −3.57, −2.42 and −2.21).", "Static permittivity, with the ions free and the cell held: 26.8 along a, 26.9 along b and 28.2 along c, with a mean of 27.3. Of the 22.3 that the ions add to the mean, 4.08 comes from the vibration at 239 cm⁻¹ (kinetic energy 61% Fe and 36% O), 3.50 from that at 237 cm⁻¹ (59% O and 36% Fe) and 3.02 from that at 306 cm⁻¹ (58% Fe and 40% O). The lowest vibration that adds 0.1 or more is at 110 cm⁻¹ (78% Tb and 19% Fe), and adds 0.11. The polar vibrations' mean frequency, weighted by what each adds and taken over inverse squares, is 236 cm⁻¹.", "Optical vibrations at Γ, without the longitudinal shift, run from 82 to 637 cm⁻¹, and number 57. The lowest one's kinetic energy is 81% Tb and 10% O, and the highest one's 100% O. With the field that a long polar wave brings, the highest frequency in any direction is 684 cm⁻¹, and that vibration's kinetic energy is 81% O and 15% Fe.", "For comparison, the crystal was relaxed again and calculated wholly in PBEsol, with a U of 3.5 eV on Fe, without dispersion forces. Its volume there is 0.4% larger. That gives a mean electronic permittivity of 6.45 and a static one of 26.6, with the lowest vibration at 78 cm⁻¹."]}, "run_times": {"this_calculation": ["Our DFT code, r²SCAN+D3 finite-difference Γ-point phonons with their ground state (20 atoms, 72 k-points, spin-polarised): 7.8 min on 16 vCPUs (AMD EPYC).", "Our DFT code, r²SCAN+D3 single point with Berry-phase polarisation, 18 runs (20 atoms, 144 k-points, spin-polarised): 84 s to 4.3 min each on 16 vCPUs, summing to 47 min.", "Our DFT code, HSE06 single point (20 atoms, 24 k-points, spin-polarised): 2.6 min on 16 vCPUs (Intel Xeon).", "Our DFT code, HSE06 DFPT permittivity and Born charges with their ground state (20 atoms, 24 k-points, spin-polarised): 8.7 min on 32 vCPUs (Intel Xeon).", "Our DFT code, PBEsol+U single point (20 atoms, 54 k-points, spin-polarised): 32 s on 4 vCPUs (AMD EPYC).", "Our DFT code, PBEsol+U single point (20 atoms, 180 k-points, spin-polarised): 13 s on 16 vCPUs (AMD EPYC).", "Our DFT code, PBEsol+U relaxation (20 atoms, 54 k-points, spin-polarised, 7 steps): 27 s on 16 vCPUs (AMD EPYC).", "Our DFT code, PBEsol+U single point with band energies, 2 runs (20 atoms, 180 k-points, spin-polarised): 14 s (bands at 5 k-points) and 25 s (bands at 102 k-points) on 16 vCPUs (AMD EPYC).", "Our DFT code, PBEsol+U DFPT Γ-point phonons, permittivity and Born charges with their ground state (20 atoms, 72 k-points, 288-point k-mesh for the field's response in a reduced basis, spin-polarised): 25 min on 16 vCPUs (Intel Xeon).", "Together these used 27 vCPU-hours."]}}